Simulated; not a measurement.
{"formula": "BiTaO4", "space_group": "Pnna", "property": "thermal expansion", "method": {"name": "the quasi-harmonic approximation to first order (Grüneisen's relation), by finite displacements in r²SCAN", "program": "The DFT code for the forces and stresses, with our own scripts for the phonons and their sums", "known_error": "In our test of r²SCAN on 31 insulators without moments, mostly simple and all bonded in three dimensions, the mean coefficient near 300 K was typically 9% from the measured one, and nine in ten were within 20%, while the seven whose axes were compared, all uniaxial, were typically 1 × 10⁻⁶/K off along an axis and 4 at worst, which a crystal that expands more may exceed."}, "notes": ["The phonons are frozen waves at 3 special wavevectors, in supercells of up to 96 atoms, with the crystal pulled and pushed by up to 0.8%.", "The modes and the stiffness are kept as at 0 K, so above 300 K a real crystal's coefficient usually rises further than these do.", "The full quasi-harmonic approximation, which lets the crystal soften as it swells and here, as a simplification, takes each frequency as a straight line in the strain, tends to overshoot in insulators.", "The listed modes are at the volume of 0 K, and their Grüneisen parameters are for pressure from all sides. A single mode's is less sure than a group's, above all at a low frequency.", "Left out are defects, melting and other changes of phase, and any anharmonicity beyond the modes' shift with strain.", "A mean coefficient is over the directions, and at one temperature unless a range is named. The bulk moduli are Reuss's bound. Those at 0 and 300 K are the static lattice's at those temperatures' volumes, so they have only the softening that comes from swelling. The modes are grouped by frequency, and their Grüneisen parameters are weighted by heat capacity. Those, the thermal pressures and any compliances are at the volume of 0 K with zero-point motion, and the mean coefficient is the thermal pressure over three times the modulus there.", "Wavevectors q are in the reciprocal axes of the conventional cell.", "The vibrations are calculated without spin–orbit coupling, which can shift them with such heavy atoms.", "The remaining notes are on the crystal's structure and ground state.", "With spin–orbit coupling a gap in r²SCAN is usually too narrow, so it needn't be nearer the real one than the gap without."], "structure": {"cell": {"a": 5.66, "b": 11.801, "c": 4.985}, "sites": [["Bi", "4c", 0.25, 0, 0.2209], ["Ta", "4d", 0.6361, 0.25, 0.25], ["O", "8e", 0.0849, 0.0977, 0.9123], ["O", "8e", 0.1435, 0.6959, 0.0058]], "relaxed_in": "r²SCAN", "starting_structure": "a measured one from the Crystallography Open Database"}, "values": {"mean_linear_expansion_at_300_K_1e-6_per_K": 3.4, "expansion_by_axis_at_300_K_1e-6_per_K": {"a": 4.7, "b": 2.8, "c": 2.5}, "thermal_pressure_by_axis_at_300_K_MPa_per_K": {"a": 1.3, "b": 0.92, "c": 0.96}, "compliances_at_0_K_per_TPa": {"S11": 5.95, "S22": 6.17, "S33": 8.31, "S12": -0.51, "S13": -2.61, "S23": -2.26}, "mean_linear_expansion_by_temperature_1e-6_per_K": {"100 K": 1.5, "200 K": 2.6, "300 K": 3.4, "400 K": 3.8, "500 K": 4.1, "700 K": 4.3, "1000 K": 4.5, "1300 K": 4.6}, "mean_linear_expansion_from_300_to_1000_K_1e-6_per_K": 4.2, "fully_quasi_harmonic_expansion_at_300_K_1e-6_per_K": 3.4, "mean_gruneisen_parameter_at_300_K": 0.44, "mean_frequency_by_third_of_the_modes_cm-1": {"lowest": 109, "middle": 285, "highest": 594}, "gruneisen_parameter_by_third_of_the_modes": {"lowest": 0.5, "middle": 0.2, "highest": 0.7}, "part_of_mean_expansion_by_third_of_the_modes_1e-6_per_K": {"lowest": 1.4, "middle": 0.7, "highest": 1.3}, "thermal_pressure_at_300_K_MPa_per_K": 1.0, "zero_point_swelling_percent_of_volume": 0.39, "volume_at_300_K_Å3_per_atom": 13.95, "density_at_300_K_g_per_cm3": 9.01, "static_bulk_modulus_GPa": 105, "bulk_modulus_at_0_K_GPa": 103, "bulk_modulus_at_300_K_GPa": 102, "heat_capacity_at_constant_pressure_at_300_K_J_per_K_mol_atoms": 19.7, "specific_heat_at_300_K_J_per_g_K": 0.26, "calculated_wavevectors": [{"at": "q = (1/4, 1/4, 0)", "percent_of_zone": 25.0, "modes_as_cm-1_and_gruneisen_parameter": [[39, 3.0], [39, 0.1], [50, 3.1], [55, -0.6], [61, 0.7], [67, 1.8], [71, 0.8], [83, 0.9], [97, 0.9], [101, 0.8], [101, 0.8], [103, 0.7], [105, 0.7], [117, 0.0], [123, -0.2], [131, -1.7], [132, 0.3], [135, -0.1], [141, 0.6], [148, 0.1], [167, -0.1], [175, -0.57], [180, 0.14], [180, 0.04], [183, -0.27], [195, 0.41], [199, 0.02], [201, -0.06], [218, 0.41], [220, 0.1], [230, -0.14], [237, 0.25], [244, 0.12], [261, 0.05], [277, 0.63], [285, 0.46], [287, 0.82], [296, -0.73], [298, -0.62], [321, 0.67], [321, 0.5], [328, 0.97], [331, 0.67], [342, 0.96], [371, 0.72], [387, 0.94], [388, -0.04], [392, 0.01], [410, 0.48], [416, 0.29], [418, 0.73], [422, 0.71], [452, 0.46], [461, 0.5], [479, 0.64], [497, 0.47], [528, 1.06], [544, 1.01], [552, 1.07], [574, 0.82], [596, 1.12], [615, 1.21], [637, 1.1], [639, 1.08], [657, 0.81], [661, 0.85], [703, 0.83], [713, 0.84], [782, 0.62], [801, 0.58], [887, 0.51], [889, 0.52]]}, {"at": "q = (1/4, 1/4, 1/4)", "percent_of_zone": 50.0, "modes_as_cm-1_and_gruneisen_parameter": [[38, -0.1], [47, 1.3], [54, 0.7], [60, 1.4], [63, 1.8], [66, 1.4], [70, 1.2], [82, 0.7], [86, -0.1], [94, 0.5], [97, 0.2], [109, -0.1], [115, 0.5], [120, 0.8], [126, 0.8], [130, -1.6], [131, 0.2], [134, 0.2], [138, -1.0], [147, 0.2], [167, 0.3], [173, 0.1], [180, 0.21], [182, -0.22], [187, 0.44], [191, -0.04], [206, -0.2], [209, 0.19], [220, 0.07], [231, 0.21], [239, 0.18], [252, -0.1], [255, -0.31], [261, 0.09], [275, -0.12], [277, -0.14], [285, 0.12], [289, 0.15], [306, 0.73], [319, 0.59], [323, 0.83], [333, 0.71], [341, 0.56], [350, 0.45], [361, 0.79], [370, 0.64], [379, 0.19], [381, 0.62], [408, 0.43], [413, 0.45], [420, 0.61], [423, 0.66], [438, 0.46], [444, 0.46], [463, 0.5], [482, 0.51], [519, 1.11], [532, 1.09], [562, 0.89], [574, 0.79], [593, 1.06], [605, 1.17], [626, 1.02], [636, 0.89], [647, 0.91], [662, 0.89], [697, 0.88], [700, 0.85], [812, 0.6], [827, 0.59], [879, 0.53], [880, 0.53]]}, {"at": "q = (1/4, 1/4, 1/2)", "percent_of_zone": 25.0, "modes_as_cm-1_and_gruneisen_parameter": [[47, 0.6], [47, 2.3], [53, 0.5], [59, 0.5], [64, 2.3], [64, 1.5], [72, 0.8], [87, 0.3], [95, 0.5], [95, 0.5], [100, 0.5], [103, 0.1], [111, 0.4], [124, -0.2], [127, 0.0], [128, -0.1], [132, 0.2], [134, 0.1], [138, 0.4], [151, 0.3], [175, 0.04], [177, 0.43], [180, 0.07], [186, 0.43], [189, -0.18], [192, -0.78], [198, -0.55], [210, -0.34], [211, 0.5], [225, -0.39], [249, -0.64], [251, -0.16], [264, -0.04], [269, 0.06], [275, 0.22], [276, 0.19], [299, 0.25], [300, 0.68], [307, 0.37], [311, 0.71], [328, 0.66], [330, 0.71], [339, 0.4], [349, 0.41], [357, 0.62], [362, 0.66], [368, 0.65], [382, 0.64], [408, 0.46], [413, 0.57], [413, 0.55], [416, 0.59], [440, 0.29], [441, 0.26], [458, 0.53], [463, 0.61], [513, 1.17], [528, 1.14], [565, 0.92], [580, 0.94], [599, 0.74], [599, 0.76], [611, 1.14], [611, 1.06], [657, 0.97], [659, 0.88], [687, 0.87], [688, 0.9], [852, 0.56], [852, 0.56], [858, 0.56], [858, 0.56]]}]}, "measured": ["Measured on BiTaO4 (phase not stated): density 9.149 g/cm³ (from XRD lattice parameters).", "Measured on BiTaO4 (phase not stated): heat capacity 119.3 J/(mol K) (298.15 K).", "Measured: volume 13.72 Å³/atom (diffraction)."], "ground_state": {"method": "r²SCAN", "program": "dft", "energy_above_hull_meV_per_atom": 0, "magnetic_order": "none"}, "notes_on_the_results": {"notes": ["As a check, a set that samples the zone more coarsely (one special wavevector, in a supercell of 96 atoms) gives a mean coefficient of 3.2 × 10⁻⁶/K and a mean Grüneisen parameter of 0.42. Along an axis the two sets' coefficients differ by up to 0.4 × 10⁻⁶/K. Both sets were chosen by the learned potential PET-OMat, which gives 3.3 × 10⁻⁶/K for the mean coefficient, on a structure that the potential relaxed and DFT didn't.", "In the coarser set of wavevectors, the Grüneisen parameters of the groups of modes differ by up to 0.06, and their mean frequencies by up to 1%.", "Modes with a negative Grüneisen parameter cancel 13% of what the rest adds to the mean coefficient. In the coarser set that share is 11%.", "In DFT the crystal has no imaginary mode at the wavevectors that were calculated for these numbers, near the volume that zero-point motion gives it. It is stable throughout the zone in the learned potential PET-OMat, on a structure that the potential relaxed and DFT didn't. But in the learned potentials PET-OMAD and PET-MAD, which relax the structure in place of DFT, the crystal has imaginary modes of 26i and 42i cm⁻¹ at rest or under a slight strain. None of the distortions that DFT tried, frozen in with nothing relaxed, lowers its energy noticeably. If it has a very soft mode after all, so few wavevectors miss what that adds.", "A separate calculation of its harmonic spectrum, by frozen waves, found no imaginary mode at its own wavevectors.", "The remaining notes are on the crystal's structure and ground state.", "Without spin–orbit coupling, a wide gap in r²SCAN of an oxide of Bi is typically within about 10% of the measured edge of absorption."]}, "run_times": {"this_property": ["The learned potential PET-OMAD, relaxation, and quasi-harmonic phonons in supercells (24-atom unit cell): 7.7 min on 4 vCPUs (AMD EPYC).", "The learned potential PET-MAD, relaxation, and quasi-harmonic phonons in supercells (24-atom unit cell): 11 min on 4 vCPUs (AMD EPYC).", "The learned potential PET-OMat, relaxation, and quasi-harmonic phonons in supercells (24-atom unit cell): 7.6 min on 4 vCPUs (AMD EPYC).", "The learned potential PET-MAD, search for soft phonons and shears in small supercells, with nothing relaxed (24-atom unit cell, 8 irreducible q-points): 56 s on 4 vCPUs (AMD EPYC).", "The learned potential PET-OMat, search for soft phonons and shears in small supercells, with nothing relaxed (24-atom unit cell, 8 irreducible q-points): 47 s on 4 vCPUs (AMD EPYC).", "r²SCAN single point, 545 runs: from 10 s (24 atoms, 120 k-points) to 2.5 min (96 atoms, 12 k-points) on 16 vCPUs (AMD EPYC), summing to 13 h.", "r²SCAN single point, 32 runs (24 atoms, 64 k-points): 20 to 28 s each on 4 vCPUs (AMD EPYC), summing to 13 min.", "Together these used 212 vCPU-hours."]}}